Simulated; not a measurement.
{"formula": "Sr3Sc2TeO9", "space_group": "P-3m1", "property": "spin–orbit splittings at the band edges", "method": {"name": "r²SCAN with spin–orbit coupling", "program": "dft", "known_error": "In our tests on 11 semiconductors with no atom heavier than tellurium, r²SCAN's split-off energies were typically 5% under the measured ones (in Carrier and Wei, arXiv:cond-mat/0403409), while its gaps are usually too narrow, and its spin splittings have had only one test against measurement (Sakano et al., arXiv:1205.3005)."}, "notes": ["The bands, and so the gap, were made self-consistent with spin–orbit coupling, with no atom moved.", "The crystal has an inversion, which with time reversal keeps every level twofold, so no band's spins are split.", "The remaining notes are on the crystal's structure and ground state.", "The gap in r²SCAN is typically 20 to 30% too narrow, by our tests."], "values": {"r²SCAN_gap_without_the_coupling_eV": 4.13, "r²SCAN_gap_with_the_coupling_eV": 4.13, "valence_top_at": "A", "conduction_bottom_at": "Γ", "valence_spin_splitting_meV": 0, "valence_spin_splitting_coefficient_α_eV_Å": 0, "conduction_spin_splitting_meV": 0, "conduction_spin_splitting_coefficient_α_eV_Å": 0}, "structure": {"cell": {"a": 5.71, "c": 7.01}, "sites": [["Sr", "1a", 0, 0, 0], ["Sr", "2d", "1/3", "2/3", 0.3109], ["Sc", "2d", "1/3", "2/3", 0.8385], ["Te", "1b", 0, 0, 0.5], ["O", "3e", 0.5, 0, 0], ["O", "6i", 0.1582, 0.8418, 0.6572]], "relaxed_in": "r²SCAN", "starting_structure": "a guess, made by putting other elements into another crystal's structure, and relaxing or resizing it with learned potentials"}, "ground_state": {"method": "r²SCAN", "program": "dft", "energy_above_hull_meV_per_atom": 0, "magnetic_order": "none"}, "notes_on_the_results": {"notes": ["Without the coupling, the valence edge at A has three levels within 116 meV. With it, the second pair of levels there lies 108 meV lower than the first, and the third 125 meV lower. The closest fit to one threefold level has a split-off energy of 23 meV. That doesn't count as a value, since unrelated levels can fit so small an energy by chance.", "Without the coupling, the conduction edge isn't a threefold level that lies clear of the other bands, so it gets no split-off energy."]}, "run_times": {"this_property": ["r²SCAN+SOC single point with band energies (15 atoms, 4×4×4 k-mesh, with a search for the band edges over many further k-points): 8 s on 16 vCPUs (AMD EPYC)."]}}